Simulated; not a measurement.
{"what": "Modifying a surface, as before an etch: added F, on bare Cu(100)", "coverage": "4 F atoms in the cell, which is 3.9 per nm², or 1/4 for each (1×1) cell of the unreconstructed face", "series": "The coverage changes, through 1, 4, 8, 12, 16 and 24 in the cell.", "method": "Plane-wave PAW DFT in our DFT code, with a smooth cutoff centred on 570 eV, a Γ-centred 3×3 mesh, a dipole correction, and Gaussian smearing of 0.2 eV, extrapolated to zero. Slabs and gases were relaxed in r²SCAN+rVV10. RPBE and rev-vdW-DF2 are single points on the r²SCAN+rVV10 structures and lattice, and of those only rev-vdW-DF2 has dispersion. The cell keeps the untreated lattice, so a modified layer can be strained. Energies have no zero-point, thermal or spin–orbit terms, and none is a barrier. Each slab's energy had a search for lower electronic states, spin-polarised ones included. Each gas is the lowest of a few shapes, in each functional's own lowest spin, which needn't be the measured ground state.", "starting_surface": "Cu₈₀, over 101.4 Å². The slab was cut from the bulk crystal, with 5 atomic layers. The lowest 2 are held at the bulk's places.", "search": "Basin hopping with short anneals, on the learned potentials PET-MAD-XS and PET-MAD-S (1.6), which have no spin, tried 9,141 structures, with the added atoms on the surface, in its bonds and beneath it. The lowest structures with other added elements were also tried here, first on a learned potential. The surface's own atoms could move, but none was added or lost. A structure didn't count if a molecule had come off, if two like added atoms had bonded, if one lay among the held atoms, or if it stood over 6 Å above the starting top. DFT calculated 17 of them and relaxed 15, with PET-MAD-S choosing the optimiser's steps. DFT ranked them without spin, apart from the few that had a search for lower states. The lowest in this cell needn't be the real surface's form, nor one that it can reach.", "known_errors": "This kind's check against measurements passed for structures, and missed for energies and levels. In r²SCAN+rVV10, 25 bond lengths of adatoms on metals, Si and Ge were off by a mean 1.3% (0.03 Å), and the commonest site was right in all 30 layers, though for I on Ni(100) the lowest structure was a rebuilt one, and not the measured overlayer. It overbound H, O, Cl and I on metals by a mean 12% of the bond to the free atom (0.41 eV in 14 cases, against a mark of 8%), and by 28% in the four with a halogen. On those 14, rev-vdW-DF2 erred by 12% and RPBE by 5%. They take the lowest calculated coverage, which can be below the measured one. In r²SCAN+rVV10, eight changes of a work function, ionisation energy or electron affinity were off by a mean 38% (0.51 eV, against a mark of 25%), and 11 of 12 measured signs were right. The largest error was 87% (2.6 eV), for O on diamond, where the search found a rebuilt layer that the real surface needn't have. Against nine measured enthalpies of reactions among main-group gases, the bare electronic energies were off by a mean 2% (0.16 eV) in r²SCAN+rVV10, 8% in RPBE, 5% in rev-vdW-DF2 and 2% in HSE06. Against four of tungsten's fluorides, which also lack spin–orbit coupling, r²SCAN+rVV10 overbound by a mean 7% (0.9 eV). Removal energies haven't been checked against measurements, and aren't etch rates. They can jump by several eV between coverages, with how well the hole heals. Of about 1,600 whose remaining atoms another calculation also reached, a fifth were over 10% lower with the rest in its lowest known form. RPBE's removal energies can be far below the others'. In one test each on Si, TiN and HfO₂, relaxing the slabs in RPBE at its own volume raised them by 1, 5 and 19% (up to 0.65 eV), which closed under a fifth of that difference. A second search, twice as hard and from another seed, ended over 0.05 eV a cell above or below the first in 3 of 78 plain overlayers, and in 33 of 76 rebuilt layers. Those 33 differed by a median 3% of the mean reaction energy (0.04 eV), and four by over 10%. On the same structures and one k-point, VASP differed from our DFT code by a mean 0.7% in both 173 reaction energies (0.01 eV) and 100 removal energies (0.03 eV).", "lowest_structure_in_r²SCAN+rVV10": "The added atoms lie on the surface, and break none of its back bonds.", "reaction_energies_eV (negative is downhill)": [{"reaction": "1/2 F₂(g) → F(surface)", "mean_from_the_starting_surface": {"r²SCAN+rVV10": -3.3, "RPBE": -2.65, "rev-vdW-DF2": -2.96}, "methods_on_its_sign": "they agree", "mean_from_1_to_4_in_the_cell": {"r²SCAN+rVV10": -3.3, "RPBE": -2.65, "rev-vdW-DF2": -2.95}}, {"reaction": "F(g) → F(surface)", "mean_from_the_starting_surface": {"r²SCAN+rVV10": -4.17, "RPBE": -3.63, "rev-vdW-DF2": -4.14}, "methods_on_its_sign": "they agree"}, {"reaction": "HF(g) → F(surface) + 1/2 H₂(g)", "mean_from_the_starting_surface": {"r²SCAN+rVV10": -0.49, "RPBE": 0.05, "rev-vdW-DF2": -0.25}, "methods_on_its_sign": "they disagree, though the two with dispersion agree"}], "taking_off_an_atom": {"about": "The energy to take one atom of the surface into the gas, alone or with ligands from within 5 Å. PET-MAD-S ranked up to 12 unlike atoms that have enough within that reach, mostly with only their own and the nearest others, and DFT relaxed what the easiest of those left behind. That had no further search, so each value is an upper bound on its reaction's energy in this cell. A lone atom was taken from a modified site. Bonds and moves are net changes, since a like atom can drop into the hole. Only these products were tried.", "from_this_surface": [{"leaves_as": "Cu(g)", "its_unpaired_electrons_in_r²SCAN+rVV10": 1, "energy_eV": {"r²SCAN+rVV10": 4.23, "RPBE": 2.99, "rev-vdW-DF2": 3.67}, "methods_on_the_sign": "they agree", "bonds_cut": {"Cu–Cu": 8, "Cu–F": 1}, "net_bonds_gained_by_the_rest": {"Cu–F": 4}, "atoms_tried": 6, "largest_move_of_the_rest_Å": 1.37}, {"leaves_as": "CuF(g)", "its_unpaired_electrons_in_r²SCAN+rVV10": 0, "energy_eV": {"r²SCAN+rVV10": 4.11, "RPBE": 2.46, "rev-vdW-DF2": 3.36}, "methods_on_the_sign": "they agree", "bonds_cut": {"Cu–Cu": 8, "Cu–F": 1}, "net_bonds_gained_by_the_rest": {"Cu–F": 2}, "its_ligands": "It had 1 of its 1 ligand already.", "atoms_tried": 12, "largest_move_of_the_rest_Å": 1.29}, {"leaves_as": "CuF₂(g)", "its_unpaired_electrons_in_r²SCAN+rVV10": 1, "energy_eV": {"r²SCAN+rVV10": 4.37, "RPBE": 2.6, "rev-vdW-DF2": 3.7}, "methods_on_the_sign": "they agree", "bonds_cut": {"Cu–Cu": 8, "Cu–F": 3}, "net_bonds_gained_by_the_rest": {"Cu–F": 1}, "its_ligands": "It had 1 of its 2 ligands, and took 1 from other atoms.", "atoms_tried": 12, "largest_move_of_the_rest_Å": 1.29}], "from_the_starting_surface": [{"leaves_as": "Cu(g)", "its_unpaired_electrons_in_r²SCAN+rVV10": 1, "energy_eV": {"r²SCAN+rVV10": 4.73, "RPBE": 3.5, "rev-vdW-DF2": 4.13}, "methods_on_the_sign": "they agree", "bonds_cut": {"Cu–Cu": 8}, "atoms_tried": 1, "largest_move_of_the_rest_Å": 0.03}]}, "the_modified_layer": {"about": "All in r²SCAN+rVV10, as means over each group. For the surface's own atoms, two numbers are the values before and after the modification. Bonds are judged by distance. A back bond joins two of the starting surface's atoms, other than H and terminal groups, and counts as broken once it's 25% longer or another atom has gone into it. ICOHP (more negative for a stronger covalent bond, and not a bond energy) and the bond order ICOBI come from our DFT code's own, still provisional projection, and compare only between bonds of the same elements. Bader's charges are left out where their basins are in doubt. Löwdin's depend on the projection, and show only trends.", "added_atoms": [{"atoms": "4 F, bonded to 2 Cu", "height_over_those_Å": 1.38, "Bader_charge_e": -0.71, "Löwdin_charge_e": -0.67, "F–Cu": {"length_Å": 1.94, "ICOHP_eV": -1.55, "ICOBI": 0.16}}], "lowest_and_highest_added_atom_over_the_starting_top_Å": [1.35, 1.49], "mean_distance_to_the_nearest_like_added_atom_Å": {"F": 3.23}, "the_surface's_atoms": [{"atoms": "8 Cu, bonded to 1 F of the added atoms", "rise_Å": 0.07, "Bader_charge_e": [-0.02, 0.28], "change_of_Löwdin_charge_e": 0.24, "back_bonds_an_atom": {"before": 8.0, "kept": 8.0}, "kept_back_bonds": {"to": "Cu", "length_Å": [2.499, 2.542], "ICOHP_eV": [-0.91, -0.78], "ICOBI": [0.129, 0.115]}}], "broken_back_bonds_in_the_cell": 0}, "levels_eV": {"work_function_before_and_after": {"r²SCAN+rVV10": [4.59, 5.71], "RPBE": [4.34, 5.42], "rev-vdW-DF2": [4.76, 5.85]}, "its_change": {"r²SCAN+rVV10": 1.11, "RPBE": 1.08, "rev-vdW-DF2": 1.09}}, "other_structures": {"others_that_r²SCAN+rVV10_relaxed_to_within_0.01_to_0.2_eV_a_cell": 6, "some_with_other_sites_or_bonds (which needn't be the next lowest)": [{"r²SCAN+rVV10_energy_above_this_one_eV_a_cell": 0.04, "added_atoms": "4 F bonded to 4 Cu. Broken bonds of the surface's own: 0."}, {"r²SCAN+rVV10_energy_above_this_one_eV_a_cell": 0.04, "added_atoms": "3 F bonded to 4 Cu; 1 F bonded to 2 Cu. Broken bonds of the surface's own: 0."}, {"r²SCAN+rVV10_energy_above_this_one_eV_a_cell": 0.36, "added_atoms": "2 F bonded to 2 Cu; 2 F bonded to 3 Cu. Broken bonds of the surface's own: 8. New ones: 6."}]}, "structure": {"about": "Relaxed in r²SCAN+rVV10, in Cartesian Å, and without its 32 deepest atoms.", "cell": [[10.07, 0.0, 0.0], [0.0, 10.07, 0.0], [0.0, 0.0, 27.0]], "added": ["F 6.29 7.55 10.57", "F 3.90 10.04 10.57", "F 8.83 2.52 10.56", "F 1.87 2.50 10.44"], "others": ["Cu 3.81 1.32 9.18", "Cu 6.29 6.21 9.17", "Cu 8.77 3.85 9.17", "Cu 6.34 8.87 9.16", "Cu 8.77 1.18 9.16", "Cu 3.72 8.74 9.16", "Cu 1.28 3.86 9.15", "Cu 1.23 1.19 9.14", "Cu 3.81 3.81 9.05", "Cu 8.85 6.31 9.05", "Cu 3.74 6.27 9.05", "Cu 1.26 6.32 9.04", "Cu 8.85 8.80 9.04", "Cu 6.26 3.76 9.04", "Cu 1.22 8.78 9.04", "Cu 6.29 1.28 9.03", "Cu 5.04 7.57 7.38", "Cu 0.00 2.52 7.38", "Cu 5.03 10.05 7.38", "Cu 7.56 5.04 7.38", "Cu 0.00 5.00 7.37", "Cu 7.55 10.06 7.37", "Cu 2.52 0.02 7.36", "Cu 0.00 0.04 7.36", "Cu 2.52 2.50 7.35", "Cu 7.53 7.55 7.35", "Cu 5.05 5.06 7.34", "Cu 5.01 2.50 7.34", "Cu 7.57 2.52 7.34", "Cu 2.54 7.57 7.34", "Cu 2.50 5.02 7.33", "Cu 10.07 7.55 7.30", "Cu 8.81 1.26 5.57", "Cu 6.29 3.77 5.57", "Cu 8.81 3.78 5.57", "Cu 6.29 6.30 5.57", "Cu 6.29 8.81 5.57", "Cu 6.29 1.26 5.56", "Cu 1.26 6.29 5.56", "Cu 8.81 8.82 5.56", "Cu 3.78 1.25 5.56", "Cu 1.26 8.82 5.56", "Cu 1.26 3.77 5.56", "Cu 1.26 1.26 5.56", "Cu 3.78 8.82 5.56", "Cu 8.81 6.29 5.56", "Cu 3.78 3.78 5.56", "Cu 3.78 6.29 5.56"]}, "run_times": ["r²SCAN+rVV10 relaxation of the starting surface in our DFT code, with other functionals' single points (80 atoms): 1,246 s on 16 vCPUs (AMD EPYC).", "r²SCAN+rVV10 relaxations of a gas in our DFT code, with other functionals' single points, 7 runs (1 to 3 atoms): 29 to 1,851 s each on 8 vCPUs (AMD EPYC, Intel Xeon).", "relaxations with the treatment undone, on the learned potential PET-MAD-S (1.6): 28 s on 32 vCPUs (Intel Xeon).", "r²SCAN+rVV10 relaxations of the surfaces that products leave behind, in our DFT code, with other functionals' single points, 2 runs (79 to 83 atoms): 640 to 4,724 s each on 32 vCPUs (AMD EPYC).", "basin hopping on the learned potentials PET-MAD-XS and PET-MAD-S (1.6), 2 runs (84 atoms): 700 to 753 s each on 16 vCPUs (AMD EPYC, Intel Xeon).", "r²SCAN+rVV10 relaxations of a coverage's candidates in our DFT code, with other functionals' single points, 2 runs (84 atoms): 779 to 3,801 s each on 32 vCPUs (AMD EPYC, Intel Xeon).", "relaxations with a learned potential, and not DFT (84 atoms): 2 s on one shared H100."]}